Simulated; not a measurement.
{"material": "amorphous B₀.₉Y₀.₁O₀.₉₁N₀.₃₉ on GaN", "family": "amorphous insulators on GaN and silicon carbide", "design": {"channel": "GaN", "host": "B", "guest": "Y", "share": 0.1, "nitrogen": 0.3}, "what": "band alignment of amorphous B₀.₉Y₀.₁O₀.₉₁N₀.₃₉ on GaN(0001)", "method": "The line-up is the mean of 10 stacks in r²SCAN, and the insulator's edges are the median of 6 vibrating cells in dielectric-dependent PBE0. All were quenched with the learned potential PET-MAD. The channel's edges are HSE06's, with spin–orbit coupling. The code is our DFT code, but for the channel's lattice and spin–orbit shift and the permittivity, which are VASP's. The interfaces are abrupt, with no interlayer. A stack has a gap if r²SCAN gives it over 0.3 eV at its one k-point. The others are averaged in, and the barriers are unsound if they are the majority. The optical permittivity is from r²SCAN in VASP.", "check_against_measurements": {"summary": "Barriers for holes were compared with 18 photoemission values from three groups, mostly of simple oxides on GaN. A change of insulator within one group's values was 0.63 eV off, against 1.03 eV for predicting no change, but among the metal oxides alone it was hardly better than predicting no change. Barriers for electrons failed the same check (1.6 eV off, no better than no change), and oxynitrides, the interface's own dipole and the other properties are unchecked.", "properties": {"barrier for holes": {"bar": "missed, with an error in a change of 0.63 eV, where 0.5 was allowed and predicting no change gives 1.03", "least_change_taken_as_resolved": "0.65 eV"}}, "failed": {"barrier for electrons": "an error in a change of 1.63 eV, against a bar of 0.50 and 1.60 for predicting no change"}}, "known_limit": "Against 12 measured cases on GaN and SiC, ten of this method's conduction edges were within about 0.8 eV, as often high as low. MgO's was about 3 eV too low, and that of an oxide of Al and Ti 1.5 eV too high. So a change in the barrier for electrons between insulators was no better than predicting none.", "caveats": ["By our own rule, a cell is partly crystallised if its cations' strongest Bragg peak is over half a perfect crystal's. Glassy ones have 0.15 to 0.4 of it, and some lie between.", "The hybrid's gaps of these glasses can miss those of real films by about 2 eV either way. Silica's is 9.9 eV against a measured 8.9 (Afanas'ev and Stesmans, 2000), and MgO's barriers on GaN are 2.3 eV for holes and 0.1 for electrons, against a measured 1.2 and 2.8 (Supardan and colleagues, 2019)."], "percent_of_stacks_with_a_gap": 60.0, "channel_gap_ev": 3.154, "values": {"electron_barrier_ev": 3.608, "hole_barrier_ev": 0.292, "insulator_gap_ev": 7.053, "density_g_cm3": 2.223, "optical_permittivity": 2.643}, "standard_errors_of_sampling": {"electron_barrier_ev": 0.262, "hole_barrier_ev": 0.244, "insulator_gap_ev": 0.102, "density_g_cm3": 0.018, "optical_permittivity": 0.012}, "partly_crystallised_but_counted_with_the_rest": {"stacks": "0 of 10", "cells_of_the_glass": "0 of 6"}, "definitions": "The barrier for holes is the channel's valence edge less the insulator's, and that for electrons is the insulator's conduction edge less the channel's. By our own rule, the glass's valence edge passes over one filled level for every 20 anions, which in oxides usually puts it 0.2 to 0.7 eV under the highest, and with nitrogen can put it further. Its conduction edge passes over up to as many empty levels that are spread over fewer than ten atoms.", "run_times": ["r²SCAN and HSE06 on the channel's crystal in our DFT code (4 atoms): 11 s on 16 vCPUs (Intel Xeon).", "melt, quench and vibrations of the glass with PET-MAD, 6 runs (136 atoms): 2,813 to 3,064 s each on 4 vCPUs (AMD EPYC).", "r²SCAN relaxation of the glass in our DFT code, 6 runs (136 atoms): 104 to 662 s each on 16 vCPUs (AMD EPYC, Intel Xeon).", "levels of the glass in our DFT code, once with HSE06 and twice with dielectric-dependent PBE0, 6 runs (136 atoms): 250 to 452 s each on 16 vCPUs (AMD EPYC, Intel Xeon).", "melt and quench of the insulator on the channel with PET-MAD, 10 runs (314 atoms): 1,206 to 2,616 s each on 16 vCPUs (AMD EPYC, Intel Xeon).", "r²SCAN relaxation of the stack in our DFT code, 10 runs (404 atoms): 323 to 1,519 s each on 16 vCPUs (AMD EPYC, Intel Xeon)."]}